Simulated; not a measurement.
{"formula": "AgAlSe2", "space_group": "I-42d", "property": "point defect", "of": {"defect": "F on Se's site"}, "method": {"name": "r²SCAN supercell at one k-point, searched from several starting structures in PBEsol, corrected for its size, and set against HSE06's band edges", "program": "VASP 6.6.1, with our DFT code for the band edges and the permittivity, and pydefect 0.10.1 for the correction", "known_error": "Twenty donors' levels were 0.15 eV from measured ones on average, but the seven deeper than 0.1 eV were 0.4 off and the worst 1.4; formation energies were 0.5 eV off for Schottky and Frenkel pairs, nearly all in halides, and a like calculation of neutral oxygen vacancies was 0.8 eV off."}, "notes": ["Charges from +1 to −1 were calculated, in a supercell of 48 atoms whose images lie 11.0 Å apart. There, at one k-point, VASP relaxed ten defect structures with PBEsol, and then, with r²SCAN, the best at each charge that the defect held. A relaxation stops, often at its first step in the second functional, once it is predicted to gain under 4 meV more in the first or 8 meV in the second, and that gain is counted. One that runs out of steps may have up to 50 meV left. The size correction (after Kumagai and Oba) uses a static permittivity of 8.2 to 8.6 by axis.", "F₂ is taken as no richer than at 1000 K and 1 bar, and all else is at 0 K.", "Only the nearest neighbours are listed, so longer bonds may be left out.", "The remaining notes are on the crystal's structure and ground state.", "r²SCAN puts Cu's and Ag's filled d levels too high, so such a compound's gap is typically 0.6 to 1.1 eV too narrow, and can close."], "caution": "Some of these results are doubtful; see the notes after them.", "structure": {"cell": {"a": 6.001, "c": 10.935}, "sites": [["Ag", "4a", 0, 0, 0], ["Al", "4b", 0, 0, 0.5], ["Se", "8d", 0.2875, 0.25, 0.125]], "relaxed_in": "r²SCAN", "starting_structure": "a measured one from the Crystallography Open Database"}, "values": {"host_band_gap_eV": 2.31, "stable_charges": [1, -1], "transition_levels": [{"charges": "+1/-1", "above_valence_band_eV": 1.67, "below_conduction_band_eV": 0.63}], "formation_energy_with_fermi_level_at_valence_band_top_eV": {"+1": 0.53, "0": 2.7, "-1": 3.87}, "formation_energy_with_fermi_level_in_mid_gap_eV": 1.68, "growth_for_these_energies": {"favours_the_defect": "most", "chemical_potentials_from_elements_at_0_K_eV": {"F": -4.77, "Se": -0.9}, "in_equilibrium_with": ["elemental Ag", "solid AlF₃ from the Materials Project", "solid Al₂Se₃ from the Materials Project"]}, "capture_of_a_carrier": {"charge_before": -1, "captures": "hole", "zero_phonon_line_eV": 1.18, "relaxation_energy_eV": 0.45, "mean_phonon_energy_meV": 22, "huang_rhys_factor": 20.4, "classical_barrier_to_nonradiative_capture_eV": 0.29, "emission_peak_if_radiative_eV": 0.72, "emission_width_at_300_K_eV": 0.37}}, "ground_state": {"method": "r²SCAN", "program": "our DFT code", "energy_above_hull_meV_per_atom": 0, "magnetic_order": "none"}, "notes_on_the_results": {"notes": ["Aligned by the mean electrostatic potential, HSE06's valence-band top lies 0.42 eV below r²SCAN's, and its conduction-band bottom 0.11 eV above r²SCAN's, whose gap is 1.77 eV with the supercell's settings. Unless it is said below, a deep level stays put while those edges move, so its depth changes by that edge's shift.", "The level (+1/−1) takes more than one electron at once (negative U), and there the charge 0 lies 0.50 eV higher.", "At a charge of +1, it has 2 Al at 1.87 Å, where Se had 2 Al at 2.40 Å and 2 Ag at 2.66 Å, and lies 1.0 Å off the site, and 2 Ag atoms have moved 0.7 to 0.8 Å away from the defect's site. At a charge of −1, it has 2 Al at 1.76 to 1.95 Å, where Se had 2 Al at 2.40 Å and 2 Ag at 2.66 Å, and lies 1.5 Å off the site, and 2 Ag atoms have moved 0.8 to 0.9 Å towards the defect's site.", "At a charge of −1 the defect can capture a hole from the valence-band top, which frees 1.18 eV. The atoms then move, by 6.3 amu^½ Å in mass-weighted distance, and give 0.45 eV to phonons, so the emission peaks at 0.72 eV. Of that relaxation, 0.07 eV is the correction for the cell's size, mostly for the ions' polarisation beyond it. The motion and its forces are only those within the cell. By the forces that set off that motion, the phonons' mean energy is 22 meV, and so the Huang–Rhys factor is 20. That makes the band 0.24 eV wide at half its height in the cold, and 0.37 eV at 300 K. The two states' parabolas cross 0.29 eV up, which is the classical barrier to capture without light. Any error in HSE06's gap passes into these energies. This capture is at the level (0/−1), 1.18 eV above the valence-band top and 1.13 eV below the conduction-band bottom. That isn't among the levels above, since the state at a charge of 0 misses being stable by 0.50 eV where it comes nearest. In that state, with one unpaired electron and 65% of the atoms' spin on two Ag, one Al and two Se, it has 2 Al at 1.79 to 1.95 Å, where Se had 2 Al at 2.40 Å and 2 Ag at 2.66 Å, and lies 1.1 Å off the site, and 2 Ag atoms have moved 0.6 to 0.7 Å towards the defect's site. Stiff modes rule the phonons' mean energy, so the Huang–Rhys factor is a lower bound. In our tests in GaN, this method's emission peaks were 0.15 to 0.9 eV too low.", "These further numbers aren't settled. At a charge of 0 the search for a trapped electron found one that is bound by 0.10 eV, but only 21% of it lies on its leading atom. The distortion that traps the electron costs 1.19 eV, so that its light would peak at 1.02 eV."]}, "run_times": {"this_property": ["Our DFT code, r²SCAN single point (8 atoms, 75 k-points): 19 s on 4 vCPUs (Intel Xeon).", "Our DFT code, HSE06 single point with band energies (8 atoms, 75 k-points, bands at 2 k-points): 33 s on 16 vCPUs (Intel Xeon).", "Our DFT code, r²SCAN single point with band energies (8 atoms, 5×5×5 k-mesh, bands at 4 k-points): 10 s on 4 vCPUs (Intel Xeon).", "Our DFT code, r²SCAN DFPT Γ-point phonons, permittivity and Born charges with their ground state (8 atoms, 75 k-points, 672-point k-mesh for the field's response in a reduced basis): 12 min on 16 vCPUs (Intel Xeon).", "pydefect, finite-size charge corrections, 14 runs: 2 to 3 s each on 4 vCPUs (AMD EPYC), summing to 36 s.", "Its runs, timed or not, include those on the perfect crystal, and any on an element, but not those behind its hull of competing phases."]}}